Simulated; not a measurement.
{"formula": "Tl3NpSe4", "space_group": "C2/c", "property": "magnetic ordering temperature, exchange couplings and magnons", "method": {"name": "r²SCAN linear response, with a classical Monte Carlo", "program": "The DFT code and UppASD 6.0.2", "known_error": "Our tests had too few crystals with such spins to give its error."}, "notes": ["These values belong to the calculated collinear order, which may well not be the real one, and another order would have others.", "The spins are turned slightly, with all the electrons free to relax, and the energy is mapped on E = −Σ J e·e over pairs of unit vectors, so a positive J favours parallel spins.", "The response is on a k-mesh of 36 points, with 332 empty bands and a smearing of 0.05 eV.", "The Curie–Weiss temperature is much rougher than an ordering temperature, and can have the wrong sign where couplings compete.", "With the same couplings, quantum spins S would have mean-field and Curie–Weiss temperatures (S + 1)/S times as large as these classical ones.", "An element's sites are numbered as they come in the structure.", "The remaining notes are on the crystal's structure and ground state.", "A partly filled 5f shell has several states in r²SCAN, and a calculation can end in one that is up to 0.1 eV per atom above the lowest, with another gap and another ranking of the magnetic orders. An order of the 5f electrons can distort a crystal far more here than it really does: in our tests it strained a cubic one by 3.5%.", "The ground state's moments on neptunium are the spins alone, without the orbital moments that spin–orbit coupling brings. The real moments on neptunium, and their order, may be quite different, or they may vanish.", "r²SCAN puts the filled 5f levels of neptunium too high and the empty ones too low, so the real gap may be much wider than r²SCAN's.", "r²SCAN+rVV10 can choose the wrong magnetic order, or give one to a crystal that really has none."], "caution": "Some of these results are doubtful; see the notes after them.", "values": {"curie_temperature_K": null}, "structure": {"cell": {"a": 15.732, "b": 17.553, "c": 7.211, "beta": 107.38}, "sites": [["Tl", "4e", 0, 0.1861, 0.25], ["Tl", "4e", 0, 0.7048, 0.25], ["Tl", "8f", 0.2486, 0.1869, 0.7262], ["Tl", "8f", 0.2496, 0.4341, 0.7507], ["Np", "4e", 0, 0.4408, 0.25], ["Np", "4e", 0, 0.9363, 0.25], ["Se", "8f", 0.0977, 0.3247, 0.506], ["Se", "8f", 0.1056, 0.0487, 0.4972], ["Se", "8f", 0.1088, 0.448, 0.0023], ["Se", "8f", 0.1175, 0.1814, 0.9589]], "relaxed_in": "r²SCAN+rVV10", "starting_structure": "a calculated one from the Alexandria database"}, "ground_state": {"method": "r²SCAN+rVV10", "program": "dft", "energy_above_hull_meV_per_atom": 42, "magnetic_order": "ferromagnetic", "kind_of_order_is_decided_in_this_method": false}, "notes_on_the_results": {"notes": ["Because of the f moments of Np, none of the figures below is given as a value.", "In this calculation it is an insulator, with a gap of 0.32 eV. That is judged on a k-mesh, between whose points so narrow a gap may close. Its spins are Np1 3.00 and Np2 3.00 μB, with what they induce around them. Spin–orbit coupling is left out, and the functional describes the f moments of Np badly, so what follows may be far from the truth.", "The chief couplings in meV, each with the first atom's number of such neighbours: Np1–Np1 +1.20 (2 at 4.16 Å); Np2–Np2 +1.92 (2 at 4.24 Å), +0.19 (2 at 7.21 Å); Np1–Np2 +0.30 (2 at 7.54 Å), −0.16 (2 at 7.87 Å), −0.14 (2 at 7.91 Å). They are chosen by strength, number and nearness, and the strongest left out is Np1–Np2 −0.41 (2 at 12.16 Å).", "All of one atom's couplings add up to: Np1 +2.27, Np2 +4.03 meV. The model fades them out between 7 and 14 Å, and each sum is of the faded ones, though the chief couplings are given whole.", "Cooled in UppASD, the model ends in another collinear order, 0.77 meV per spin below this order. That gain is 32.9% of the cooled state's energy. In that state the Np1–Np2 pairs at 7.87 Å that are parallel in this order have a mean cosine of −1.00, and the Np1–Np2 pairs at 7.91 Å that are parallel in this order have a mean cosine of −1.00.", "In a classical Monte Carlo (UppASD) the cooled state orders at 11 K, against 19 K in mean field. That state isn't the collinear order that was calculated. Couplings from small turns may not hold so far from the calculated order, so they suggest only that turning some spins would lower it. The Curie–Weiss temperature is +12 K for these classical spins.", "In our tests this response put near neighbours' couplings up to about 4 meV too far in favour of the order that it started from. With couplings as weak as these, that can decide whether the order is stable, and raise its temperature and its magnons' energies and speeds.", "The remaining notes are on the crystal's structure and ground state.", "The crystal's relaxation began in space group P2/c with 16 atoms in the primitive cell, and didn't keep that symmetry.", "The magnetic order is undecided, since an order that lay near or below parallel spins in rougher runs has no final run on this structure.", "The ground state's band edges weren't searched for again with spin–orbit coupling, so its gap with that may be too wide."]}, "run_times": {"this_property": ["r²SCAN single point (32 atoms, 24 k-points, spin-polarised, light settings): 1.8 min on 16 vCPUs (AMD EPYC).", "r²SCAN single point with exchange couplings (32 atoms, 36 k-points, spin-polarised): 21 min on 32 vCPUs (Intel Xeon).", "UppASD, classical Heisenberg Monte Carlo temperature scan with the model's ground state (4 spins and 92 couplings per cell, supercells of some thousands of spins): 23 s on 16 vCPUs (Intel Xeon).", "Together these used 12 vCPU-hours."]}}